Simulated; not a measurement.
{"material": "amorphous SiO₂/largely crystalline HfO₂ with an oxide layer of 50% Al and 50% Be, at 3.6×10¹⁴ cations/cm²", "family": "thinner and thicker dipole layers between amorphous silica and largely crystalline hafnia", "design": {"dopant": "Be", "codopant": "Al", "share": 50, "cations": 4}, "added_cations_1e14_per_cm2": {"Al": 1.81, "Be": 1.81}, "method": "Learned potentials made this structure. NEP89 quenched the two films, and PET-MAD relaxed them, and then, with every mass set to 25 u, melted the middle of the stack at 5000 K, held it at 3200 K for 4.5 ps, cooled it to 1400 K in 9 ps and then to 100 K, and relaxed it. r²SCAN at 500 eV (PAW, Γ point, dipole correction) then relaxed it for up to 12 steps, towards 0.12 eV/Å. Atoms tagged 0 stayed where the potentials put them, and those tagged 2 moved as one body. The undoped stacks' and crystalline oxides' values were calculated beforehand in the DFT code, with the same PAW files. A threshold shift is the vacuum step of a blank, which is the same stack with a layer of HfO₂, less this stack's. The blank's layer has as many cations as this one. What HSE06 adds to the blank is taken from a blank with eight. No cell was tested for whether bonds still join the silica to the hafnia.", "check_against_measurements": "At this dose the method failed its check. With La, Al and Y, mean shifts from the blank were 0.165 V off, where predicting no shift gives 0.166, though the three came out in the measured order. From the stack with no layer, which wasn't the check's zero, they were 0.05 V off. The measured values were interpolated or scaled from other doses, and the other elements and quantities are unchecked at this one. Measured with Al alone, in other stacks: +40 mV for each 10¹⁴/cm² (Suarez-Segovia et al., IEEE Electron Device Letters), and +0.12 V for 0.56 nm of its oxide (Zheng et al., IEEE Transactions on Electron Devices, 2022). No measured shift was compared for Be.", "limits": "There is no silicon channel, gate metal or fixed charge, and the layer was put at the interface by hand. The potentials have no explicit long-range electrostatics. PET-MAD's energies favour large dipoles more than r²SCAN's do, so it probably exaggerates differences between layers. The slab's free faces can set its gap. The melt's height is fixed by an assumed volume for each oxide, which the added thickness mostly repeats.", "note": "This is one small glass. Its step scatters from glass to glass by 0.6 to 1.2 V, depending on the layer, so only the mean of many is a prediction. A state's shares are as the DFT code divides it among the atoms, and another division would give other shares.", "zero_of_the_shifts": "The blank only adds HfO₂ to HfO₂, which should shift nothing, yet its vacuum step lies 0.21 ± 0.05 V from that of the stack with no layer, for an unknown cause. So the zero of these shifts is unsure by about that much, and those from the blank were mostly more negative than the measured ones.", "threshold_shift_of_all_cells_V": {"mean": 0.135, "standard_error": 0.071, "cells": 126, "mean_from_the_stack_with_no_layer": 0.341}, "r2SCAN": {"vacuum_step_hafnia_less_silica_eV": -1.894, "slab_gap_eV": 4.454, "highest_filled_state_shares": {"Si": 0.02, "O": 0.95, "Hf": 0.02, "Al": 0.0, "Be": 0.0}, "lowest_empty_state_shares": {"Si": 0.0, "O": 0.39, "Hf": 0.61, "Al": 0.0, "Be": 0.0}, "threshold_shift_V": 0.453, "largest_force_left_eV_per_angstrom": 0.12, "dopants": {"Al": {"effective_coordination_number": 3.6, "oxygen_bond_angstrom": 1.742, "share_of_its_oxygens_on_Si": 1.0, "share_of_its_oxygens_on_Hf": 0.25}, "Be": {"effective_coordination_number": 3.43, "oxygen_bond_angstrom": 1.569, "share_of_its_oxygens_on_Si": 0.57, "share_of_its_oxygens_on_Hf": 0.86}}, "Si_O_Si_bridges": 37, "oxygens_on_one_Si": 22, "O_O_bonds": 0}, "structure_from_the_learned_potentials": {"cell_angstrom": [10.5, 10.5, 27.0], "elements": "Si Si Si O O Si O Si O O O O O Si O Si O Si O O O Si O O Si O O O O O Si Si Si O Si Si O Si O O O O Si O Si O O O O O Si Si O O O Si Si O O O Si O O Si O O O O O O O O O O Hf O Hf Hf Hf O O Hf O O O O O O Hf Hf O Hf Hf O O Hf Hf O O Hf Hf Hf O O O Hf O Hf O Hf Hf O O O O O Hf O O Hf O O O O O O O O O O Hf O O O O O Hf O O Hf O O O Hf O Al Be O O O Al O Be", "tags": "011111111000010101011101111100100011001111100111110000000001000010010111211122221121122112212122121221212111221211121122111121211211222121222221111111111", "positions_angstrom": [[6.223, 4.49, 6.397], [6.147, 4.419, 9.435], [8.197, 2.659, 10.588], [9.576, 6.5, 15.782], [1.887, 9.118, 11.463], [1.322, 4.523, 11.181], [0.938, 4.748, 9.574], [0.704, 3.734, 15.804], [1.896, 2.705, 16.185], [4.187, 0.811, 5.746], [7.568, 8.087, 5.848], [6.368, 3.982, 7.925], [7.666, 4.291, 5.649], [5.725, 8.739, 11.502], [9.73, 7.758, 7.329], [2.052, 2.194, 12.617], [4.166, 2.169, 7.941], [10.288, 10.4, 13.293], [9.373, 4.705, 7.584], [6.24, 7.116, 15.296], [7.469, 9.348, 14.81], [6.207, 8.499, 14.403], [4.89, 8.663, 6.202], [6.256, 0.935, 16.319], [9.428, 7.942, 11.565], [7.209, 5.648, 9.601], [8.07, 7.744, 10.662], [6.532, 9.702, 10.517], [3.679, 10.112, 8.04], [10.27, 10.38, 7.057], [7.332, 10.452, 9.287], [9.988, 9.17, 8.071], [6.169, 7.696, 6.657], [6.127, 0.39, 8.222], [6.895, 7.187, 9.691], [6.28, 5.466, 14.919], [9.416, 6.224, 5.3], [9.2, 7.764, 5.795], [9.361, 3.325, 9.701], [9.988, 3.359, 14.708], [2.751, 7.39, 9.692], [0.128, 7.506, 10.567], [1.487, 8.291, 10.076], [8.571, 9.499, 8.748], [10.389, 3.931, 8.596], [5.43, 7.363, 10.61], [8.09, 1.158, 9.997], [6.703, 3.283, 10.42], [4.381, 1.014, 10.243], [9.741, 9.499, 12.073], [9.216, 4.729, 5.953], [3.746, 9.859, 6.42], [6.428, 7.874, 8.281], [5.076, 3.48, 5.792], [2.205, 9.547, 5.88], [0.645, 10.102, 5.724], [0.906, 2.618, 6.054], [0.977, 9.071, 8.691], [0.717, 1.18, 5.252], [4.666, 4.942, 9.695], [3.995, 2.358, 6.32], [5.842, 6.102, 6.359], [2.51, 2.918, 5.928], [4.596, 0.791, 8.703], [1.115, 5.124, 15.048], [0.59, 2.769, 7.674], [10.373, 3.712, 5.378], [1.785, 2.93, 11.204], [10.183, 8.895, 5.029], [0.224, 4.811, 12.33], [8.541, 2.724, 12.145], [10.456, 3.857, 17.23], [9.762, 4.662, 20.149], [4.402, 9.504, 11.976], [9.632, 5.535, 14.03], [1.008, 6.016, 18.333], [1.013, 0.527, 20.442], [6.262, 8.436, 21.539], [2.758, 3.189, 21.541], [6.262, 9.909, 20.15], [4.986, 5.104, 14.031], [9.471, 2.314, 17.95], [6.261, 1.937, 19.956], [1.068, 0.813, 18.272], [6.642, 8.951, 17.309], [4.51, 1.892, 21.914], [1.012, 1.897, 21.914], [4.284, 8.177, 17.52], [6.22, 2.216, 17.885], [9.762, 3.191, 21.542], [2.763, 9.912, 20.156], [9.887, 7.054, 17.581], [6.259, 3.188, 21.541], [7.68, 5.052, 14.272], [1.012, 7.145, 21.915], [9.765, 8.44, 21.543], [4.804, 9.905, 16.715], [2.762, 1.94, 19.956], [9.075, 0.648, 14.036], [4.512, 0.526, 20.441], [4.509, 5.774, 20.435], [8.051, 10.26, 16.448], [6.265, 7.186, 19.952], [4.561, 5.811, 18.363], [8.008, 1.893, 21.913], [0.839, 10.07, 16.593], [9.565, 9.036, 17.124], [2.847, 1.845, 17.718], [8.013, 7.143, 21.908], [1.011, 5.779, 20.439], [6.209, 6.986, 17.686], [1.008, 4.34, 21.968], [9.764, 0.996, 16.446], [3.356, 5.53, 16.213], [4.424, 3.206, 17.54], [4.51, 4.334, 21.962], [2.755, 9.129, 13.234], [1.45, 8.225, 17.035], [9.768, 1.942, 19.958], [2.762, 8.438, 21.541], [4.76, 9.252, 14.724], [2.687, 5.402, 11.617], [9.327, 7.116, 12.917], [6.021, 5.083, 16.501], [8.01, 4.335, 21.964], [8.039, 6.381, 18.23], [9.764, 9.912, 20.155], [7.807, 3.319, 17.808], [4.55, 0.723, 18.322], [6.261, 4.659, 20.149], [2.76, 6.821, 17.687], [7.937, 0.783, 18.337], [4.513, 7.141, 21.908], [2.76, 7.189, 19.954], [9.772, 7.191, 19.955], [3.026, 0.893, 12.655], [8.01, 5.774, 20.437], [2.87, 0.181, 16.451], [2.759, 4.662, 20.153], [8.012, 0.524, 20.442], [4.514, 9.582, 21.966], [8.01, 9.584, 21.967], [1.014, 9.588, 21.971], [2.993, 5.283, 14.099], [6.366, 8.146, 12.843], [3.744, 6.185, 10.406], [3.965, 0.454, 11.51], [2.538, 3.327, 13.637], [0.941, 9.746, 14.302], [0.54, 1.416, 12.878], [9.475, 2.266, 13.47], [2.831, 7.275, 13.686], [4.534, 4.747, 17.061]]}, "structure_after_r2SCAN": {"cell_angstrom": [10.5, 10.5, 27.0], "elements": "Si Si Si O O Si O Si O O O O O Si O Si O Si O O O Si O O Si O O O O O Si Si Si O Si Si O Si O O O O Si O Si O O O O O Si Si O O O Si Si O O O Si O O Si O O O O O O O O O O Hf O Hf Hf Hf O O Hf O O O O O O Hf Hf O Hf Hf O O Hf Hf O O Hf Hf Hf O O O Hf O Hf O Hf Hf O O O O O Hf O O Hf O O O O O O O O O O Hf O O O O O Hf O O Hf O O O Hf O Al Be O O O Al O Be", "tags": "011111111000010101011101111100100011001111100111110000000001000010010111211122221121122112212122121221212111221211121122111121211211222121222221111111111", "positions_angstrom": [[6.223, 4.49, 6.397], [6.067, 4.357, 9.429], [8.152, 2.642, 10.538], [9.364, 6.408, 15.612], [1.783, 9.046, 11.418], [1.274, 4.479, 11.114], [0.927, 4.777, 9.528], [0.566, 3.674, 15.654], [1.74, 2.606, 15.96], [4.187, 0.811, 5.746], [7.568, 8.087, 5.848], [6.368, 3.982, 7.925], [7.666, 4.291, 5.649], [5.599, 8.687, 11.389], [9.73, 7.758, 7.329], [1.918, 2.124, 12.486], [4.166, 2.169, 7.941], [10.149, 10.347, 13.122], [9.373, 4.705, 7.584], [6.074, 7.019, 15.148], [7.341, 9.232, 14.609], [6.061, 8.393, 14.243], [4.89, 8.663, 6.202], [6.076, 0.851, 16.097], [9.355, 7.876, 11.458], [7.112, 5.586, 9.656], [7.991, 7.701, 10.592], [6.474, 9.657, 10.484], [3.679, 10.112, 8.04], [10.27, 10.38, 7.057], [7.32, 10.428, 9.29], [9.988, 9.17, 8.071], [6.169, 7.696, 6.657], [6.127, 0.39, 8.222], [6.815, 7.124, 9.663], [6.099, 5.373, 14.716], [9.416, 6.224, 5.3], [9.2, 7.764, 5.795], [9.34, 3.303, 9.674], [9.817, 3.287, 14.615], [2.674, 7.306, 9.652], [0.052, 7.426, 10.466], [1.425, 8.221, 10.036], [8.571, 9.499, 8.748], [10.389, 3.931, 8.596], [5.307, 7.317, 10.494], [8.082, 1.105, 10.055], [6.631, 3.186, 10.356], [4.37, 1.023, 10.24], [9.643, 9.442, 11.902], [9.216, 4.729, 5.953], [3.746, 9.859, 6.42], [6.428, 7.874, 8.281], [5.076, 3.48, 5.792], [2.205, 9.547, 5.88], [0.645, 10.102, 5.724], [0.906, 2.618, 6.054], [0.977, 9.071, 8.691], [0.717, 1.18, 5.252], [4.576, 4.847, 9.671], [3.995, 2.358, 6.32], [5.842, 6.102, 6.359], [2.51, 2.918, 5.928], [4.596, 0.791, 8.703], [0.943, 5.072, 14.91], [0.59, 2.769, 7.674], [10.373, 3.712, 5.378], [1.676, 2.873, 11.077], [10.183, 8.895, 5.029], [0.178, 4.781, 12.249], [8.461, 2.824, 12.094], [10.367, 3.752, 17.109], [9.56, 4.602, 19.914], [4.278, 9.443, 11.863], [9.465, 5.443, 13.881], [0.816, 5.955, 18.111], [0.812, 0.467, 20.207], [6.06, 8.376, 21.304], [2.556, 3.129, 21.306], [6.06, 9.85, 19.915], [4.807, 5.071, 13.81], [9.306, 2.218, 17.713], [6.06, 1.877, 19.721], [0.87, 0.743, 18.047], [6.453, 8.869, 17.087], [4.308, 1.832, 21.679], [0.81, 1.838, 21.679], [4.097, 8.094, 17.314], [6.043, 2.16, 17.64], [9.56, 3.131, 21.306], [2.562, 9.852, 19.921], [9.689, 6.994, 17.388], [6.057, 3.128, 21.306], [7.501, 4.976, 14.072], [0.81, 7.086, 21.68], [9.563, 8.38, 21.308], [4.625, 9.825, 16.528], [2.56, 1.88, 19.721], [8.895, 0.57, 13.819], [4.31, 0.466, 20.206], [4.308, 5.714, 20.2], [7.865, 10.179, 16.238], [6.063, 7.126, 19.717], [4.369, 5.729, 18.137], [7.806, 1.833, 21.678], [0.654, 9.985, 16.373], [9.381, 8.966, 16.928], [2.66, 1.763, 17.498], [7.811, 7.083, 21.673], [0.809, 5.719, 20.204], [6.012, 6.896, 17.446], [0.806, 4.28, 21.733], [9.577, 0.908, 16.211], [3.182, 5.434, 16.012], [4.226, 3.127, 17.338], [4.309, 4.274, 21.727], [2.656, 9.089, 13.174], [1.261, 8.14, 16.791], [9.566, 1.882, 19.723], [2.561, 8.378, 21.306], [4.621, 9.164, 14.545], [2.641, 5.336, 11.576], [9.25, 7.064, 12.814], [5.831, 4.952, 16.284], [7.808, 4.275, 21.729], [7.835, 6.303, 18.019], [9.562, 9.852, 19.92], [7.648, 3.223, 17.504], [4.369, 0.651, 18.1], [6.059, 4.599, 19.914], [2.563, 6.742, 17.449], [7.74, 0.716, 18.112], [4.312, 7.081, 21.673], [2.559, 7.129, 19.719], [9.571, 7.132, 19.72], [2.892, 0.833, 12.551], [7.809, 5.714, 20.202], [2.69, 0.09, 16.234], [2.557, 4.602, 19.918], [7.81, 0.464, 20.206], [4.312, 9.522, 21.731], [7.809, 9.524, 21.732], [0.812, 9.528, 21.736], [2.814, 5.226, 13.898], [6.196, 7.992, 12.702], [3.694, 6.128, 10.35], [3.879, 0.405, 11.45], [2.367, 3.262, 13.507], [0.769, 9.698, 14.16], [0.401, 1.365, 12.75], [9.34, 2.2, 13.371], [2.637, 7.238, 13.596], [4.343, 4.663, 16.855]]}, "run_times": ["melt and quench of 2 cells with the learned potential PET-MAD, 64 runs (153 atoms): 2,022 to 5,559 s each on 4 vCPUs (AMD EPYC, Intel Xeon).", "r²SCAN relaxation, 128 runs (153 atoms): 87 to 717 s each on 16 vCPUs (AMD EPYC, Intel Xeon).", "HSE06 single point, 4 runs (153 atoms): 352 to 826 s each on 16 vCPUs (AMD EPYC, Intel Xeon)."]}